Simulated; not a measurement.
{"formula": "Ra2AcBiO6", "space_group": "R-3", "property": "electric field gradients and quadrupole couplings", "method": {"name": "r²SCAN", "program": "dft", "known_error": "In our tests on 74 crystals, 83 quadrupole couplings of various elements lay typically 10% from the measured ones, and within 25% four times in five, though small ones can be far off."}, "notes": ["The gradients are for atoms at rest. Vzz is the tensor's principal value of largest size. A coupling is the size of eQVzz/h, for the isotope's tabulated quadrupole moment Q (Stone, IAEA, INDC(NDS)-0833, 2021, and for Bi arXiv:2503.19488). The gradients are calculated with harder PAW data than usual, which can change the gradients at elements other than Bi by about a tenth.", "Spin–orbit coupling is left out, which can move the gradients at and beside Bi. In our tests it moved some heavy elements' by next to nothing, and Bi's in Bi₂Se₃ by over half.", "The remaining notes are on the crystal's structure and ground state.", "Nearly all the compounds of Ra from which the hull is built are copies of like elements' compounds, so a missing competing phase is likelier than usual.", "The gap in r²SCAN is typically 20 to 30% too narrow, by our tests.", "With spin–orbit coupling a gap in r²SCAN is usually too narrow, so it needn't be nearer the real one than the gap without."], "values": {"sites": {"Ra": {"Vzz_1e21_V_per_m2": 9.86, "asymmetry": 0.0}, "Bi": {"Vzz_1e21_V_per_m2": 0.34, "asymmetry": 0.0, "Vzz_axis": "along c", "isotope": "209Bi", "quadrupole_coupling_size_MHz": 3.44, "highest_NQR_line_MHz": 0.574}, "Ac": {"Vzz_1e21_V_per_m2": 10.4, "asymmetry": 0.0}, "O": {"Vzz_1e21_V_per_m2": 7.62, "asymmetry": 0.16, "isotope": "17O", "quadrupole_coupling_size_MHz": 4.72, "highest_NQR_line_MHz": 1.41}}}, "structure": {"cell": {"a": 6.404, "c": 15.426}, "sites": [["Ra", "6c", 0, 0, 0.2475], ["Bi", "3a", 0, 0, 0], ["Ac", "3b", 0, 0, 0.5], ["O", "18f", 0.0275, 0.4583, 0.7456]], "relaxed_in": "r²SCAN", "starting_structure": "a guess, made by putting other elements into another crystal's structure, with its cell estimated from like compounds, by learned potentials and a fit to DFT's volumes"}, "ground_state": {"method": "r²SCAN", "program": "dft", "energy_above_hull_meV_per_atom": 0, "magnetic_order": "none"}, "notes_on_the_results": {"notes": ["By Löwdin's projections, Bi's p orbital along the axis of Vzz holds 0.57 electrons, and the two across it 0.57 each on average. These counts move charge from anions to cations, so they compare only between sites with like neighbours, and to about 0.03 electron. In our tests an imbalance of under 0.2 electron followed the gradient poorly."]}, "run_times": {"this_property": ["r²SCAN single point with electric field gradients (10 atoms, 6×6×6 k-mesh, 800 eV cutoff): 25 s on 4 vCPUs (AMD EPYC).", "r²SCAN single point (10 atoms, 6×6×6 k-mesh): 23 s on 4 vCPUs (Intel Xeon).", "Together these used 3.2 vCPU-minutes."]}}